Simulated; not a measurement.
{"formula": "HfSiO4", "space_group": "I4_1/amd", "property": "a dopant's or impurity's charge states, levels and formation energy", "of": {"defect": "Zn on Hf's site"}, "series": ["Guests on Hf's site in HfSiO4 (I4_1/amd)", "Zn on Hf's site in different crystals"], "results": {"r²SCAN": {"method": {"name": "r²SCAN supercell at one k-point, searched from several starting structures in PBEsol, corrected for its size, and set against HSE06's band edges, with the energies of the states that are stable or nearly so from a larger supercell of 252 atoms", "program": "VASP 6.6.1 for the supercells and the alignment of the band edges, and our DFT code for the host's permittivities, gap in HSE06 and competing phases, with our own scripts for the search, the relaxations and the size correction", "known_error": "As it's run here, against 16 measured levels of s and p elements on a site (12 in Si or Ge), this method was 0.09 eV off on average, or 7% of the gap (34% at worst), where guessing mid-gap is 31% off. That passed our mark. It gave no value for 2 more. The tests of the method as it's run here weren't blind: the calculation, and our rules for which values count, were refined after results on those cases had been seen, though nothing was fitted to them. Localised holes have come out as much as 0.8 eV too deep, which for Zn in Ga₂O₃ was 108% of the measured depth. Formation energies were checked only for 8 interstitial 3d metals in Si, and were 0.43 eV (16%) from measured ones on average, and mostly too low.", "formation_energies": "They are VASP's, all lowered by 0.20 eV, which is our DFT code's difference from it on single points at a charge of −2, each with its own elements. That is because VASP's PAW files here are lighter."}, "values": {"host_band_gap_in_HSE06_eV": 7.25, "stable_charges": [0, -1, -2], "further_charges_may_be_stable": true, "transition_levels": [{"charges": "0/-1", "above_valence_band_eV": null, "below_conduction_band_eV": null}, {"charges": "-1/-2", "rests_on": "the carrier's orbital in the distorted cell without it, which avoids self-interaction", "above_valence_band_eV": 1.58, "below_conduction_band_eV": 5.66, "kind": "hole localised at the defect"}], "formation_energy_with_fermi_level_at_valence_band_top_eV": {"0": 5.51, "-1": 6.06, "-2": 7.65}, "formation_energy_with_fermi_level_in_mid_gap_eV": 0.4, "growth_for_these_energies": {"favours_the_defect": "most", "chemical_potentials_from_elements_at_0_K_eV": {"Zn": -2.3, "Hf": -9.45}, "in_equilibrium_with": ["O₂ gas at 1000 K and 1 bar", "solid Zn₂SiO₄ from the Materials Project", "solid SiO₂ from the Materials Project"]}, "unpaired_electrons": {"0": 0, "-1": 1, "-2": 0}, "capture_of_a_carrier": {"charge_before": -1, "captures": "electron", "zero_phonon_line_eV": 5.66, "relaxation_energy_eV": 1.22, "mean_phonon_energy_meV": 72, "huang_rhys_factor": 16.8, "classical_barrier_to_nonradiative_capture_eV": 4.05, "emission_peak_if_radiative_eV": 4.44, "emission_width_at_300_K_eV": 0.74}}, "bader_charges": {"method": "Bader's partition of r²SCAN's density in our DFT code, on VASP's structures and spins, in units of e. They are usually much smaller than formal charges.", "by_the_cell's_charge": {"+1": {"guest": 1.47, "atom_that_it_replaces": 2.81, "nearest_neighbours": [{"element": "O", "count": 6, "mean_charge": -1.3, "in_the_perfect_crystal": -1.53}]}, "0": {"guest": 1.46, "atom_that_it_replaces": 2.81, "nearest_neighbours": [{"element": "O", "count": 6, "mean_charge": -1.41, "in_the_perfect_crystal": -1.53}]}, "−2": {"guest": 1.47, "atom_that_it_replaces": 2.81, "nearest_neighbours": [{"element": "O", "count": 8, "mean_charge": -1.54, "in_the_perfect_crystal": -1.53}]}}}, "second_code": {"method": "Our DFT code repeated the stable states in r²SCAN as single points on VASP's structures and spins, with its own PAW files and its own energies of the elements. It then searched each for a lower electronic state, with the spin free and the atoms held. The structures, the band edges, any change in a larger supercell and any hydrogen-like estimate are taken from the first calculation, so those aren't checked. For a localised carrier only the closed shell at its structure was repeated, since its energy is taken from that.", "levels_above_valence_band": {"(−1/−2)": {"VASP_eV": 1.58, "dft_eV": 1.59, "difference_as_percent_of_the_gap": 0.2}}, "formation_energy_from_the_elements_in_mid_gap": {"VASP_eV": 7.75, "dft_eV": 7.55, "difference_as_percent": -2.5}, "search_by_charge": {"+1": "It found no state more than 0.05 eV lower.", "0": "It found no state more than 0.05 eV lower.", "−2": "It found no state more than 0.05 eV lower."}}}, "HSE06": {"method": {"name": "HSE06 supercell at one k-point, with the atoms relaxed from where r²SCAN left them after a search in PBEsol, and also from where the other hybrid did, and corrected for its size, with r²SCAN's changes of energy in a larger supercell of 252 atoms", "program": "Our DFT code, after the semilocal runs in VASP 6.6.1, with our own scripts for the search, the relaxations and the size correction", "known_error": "As it's run here, against 18 measured levels of s and p elements on a site (13 in Si or Ge), this method was 0.08 eV off on average, or 9% of the gap (36% at worst), and mostly too high, where guessing mid-gap is 32% off. That passed our mark. The tests of the method as it's run here weren't blind: the calculation, and our rules for which values count, were refined after results on those cases had been seen, though nothing was fitted to them. It usually binds a localised hole less deeply than the study in r²SCAN does."}, "values": {"host_band_gap_eV": 7.25, "stable_charges": null, "transition_levels": [{"charges": "+2/+1", "above_valence_band_eV": null, "below_conduction_band_eV": null}, {"charges": "+1/0", "above_valence_band_eV": null, "below_conduction_band_eV": null}, {"charges": "0/-2", "above_valence_band_eV": 1.23, "below_conduction_band_eV": 6.01}]}}, "DD-RSH-CAM": {"method": {"name": "DD-RSH-CAM supercell at one k-point, with the atoms relaxed from where r²SCAN left them after a search in PBEsol, and corrected for its size, with r²SCAN's changes of energy in a larger supercell of 252 atoms", "program": "Our DFT code, after the semilocal runs in VASP 6.6.1, with our own scripts for the search, the relaxations and the size correction", "known_error": "As it's run here, against 16 measured levels of s and p elements on a site (13 in Si or Ge), this method was 0.10 eV off on average, or 10% of the gap (42% at worst), and mostly too high, where guessing mid-gap is 31% off. That passed our mark. It gave no value for 2 more. The tests of the method as it's run here weren't blind: the calculation, and our rules for which values count, were refined after results on those cases had been seen, though nothing was fitted to them. Localised holes have come out over 1 eV too deep, which for Li in MgO is over 150% of the measured depth."}, "values": {"host_band_gap_eV": 8.89, "stable_charges": null, "transition_levels": [{"charges": "+2/+1", "above_valence_band_eV": null, "below_conduction_band_eV": null}, {"charges": "+1/0", "above_valence_band_eV": null, "below_conduction_band_eV": null}, {"charges": "0/-2", "above_valence_band_eV": 2.32, "below_conduction_band_eV": 6.58}]}}}, "agreement": "This defect has no settled list of stable charges in HSE06 or DD-RSH-CAM, so the functionals aren't compared on those, or on whether it has donor or acceptor levels. The one level that can be compared is (0/−2): HSE06 and DD-RSH-CAM put it 17% and 26% of the way up their gaps, and differ by 9% of the gap. Levels that aren't settled in r²SCAN, HSE06 and DD-RSH-CAM are left out of this comparison, and may differ more. These results aren't independent: the hybrids start from r²SCAN's structures and spins, or from each other's, and try no other charge, and r²SCAN takes HSE06's band edges.", "formation_energy_from_the_elements_in_mid_gap": {"about": "The guest comes from its element at 0 K, and any atom that it replaces returns to its own, so no compound limits their chemical potentials. The Fermi level is in the middle of HSE06's gap, and each method has its own lowest charge there. The elements have r²SCAN's structures and magnetic orders in each method, but for weak moments and moves worth under 0.05 eV, and any change that r²SCAN found in a larger supercell is added in each. Unless it's noted otherwise, the r²SCAN and rev-vdW-DF2 values are VASP's, shifted by our DFT code's difference from it on single points in r²SCAN. The HSE06 value comes from the same code and supercells as its levels, with no dispersion forces. The rev-vdW-DF2 value comes from single points in VASP on r²SCAN's structures and spins, at each charge within 0.5 eV of the lowest in r²SCAN. HSE06's and rev-vdW-DF2's formation energies haven't been checked against measurements. HSE06's value rests on elemental Hf, and a hybrid is poorly suited to a metal with partly filled d bands.", "r²SCAN": {"program": "VASP, shifted towards our DFT code", "charge": -2, "energy_eV": 7.55}, "HSE06": {"program": "our DFT code", "charge": -2, "energy_eV": 7.54, "by_charge_with_fermi_level_at_valence_band_top_eV": {"0": 12.31, "−2": 14.78}}, "rev-vdW-DF2": {"program": "VASP, shifted towards our DFT code", "charge": -2, "energy_eV": 7.31}, "agreement": {"on_the_sign": "they agree", "spread_eV": 0.24, "spread_as_percent_of_the_mean_size": 3}}, "explaining_quantities": {"about": "These are for the first supercell, and the charges that came out stable, except those whose energy is only an estimate. Each functional relaxes from the last one's structure, and stops once it's predicted to gain under 8 meV more (16 in r²SCAN, after its first step), so distances may be a few hundredths of an Å off its own minimum, or still the last one's. One k-point can split bonds that should be equal, by as much as 6% for a soft centre in a narrow gap, and so a splitting of that size doesn't show a real distortion. A guest's move off its site may be false too. Orbitals are Kohn–Sham ones at the supercell's one k-point, which misses the band edges, and count from that functional's own valence-band top with no correction for the cell's charge, so they aren't transition levels. The nearest atoms needn't all be bonded.", "host_band_edges_on_r²SCAN's_structure_with_the_mean_potentials_aligned": {"r²SCAN": {"valence_band_top_eV": 0.0, "conduction_band_bottom_eV": 5.95}, "HSE06": {"valence_band_top_eV": -0.82, "conduction_band_bottom_eV": 6.43}}, "host_static_permittivity_in_r²SCAN_principal_values": [11.6, 11.6, 11.6], "r²SCAN": {"moments_and_shares": "within VASP's atomic spheres", "nearest_atoms_of_the_replaced_atom_Å": {"O": [2.11, 2.11, 2.11, 2.11, 2.26, 2.26, 2.26, 2.26]}, "by_charge": {"+1": {"is_settled": false, "nearest_atoms_Å": {"O": [1.87, 2.0, 2.19, 2.22, 2.22, 2.28, 2.3], "Si": [2.8]}, "guest_off_its_site_Å": 0.39, "largest_move_of_a_host_atom_Å": 1.3, "the_cell's_moment_μB": 1, "moment_on_the_guest_μB": 0.0, "highest_filled_orbital": {"eV": 0.15, "percent_on_the_guest": 6}, "lowest_empty_orbital": {"eV": 0.68, "percent_on_the_guest": 0}}, "0": {"nearest_atoms_Å": {"O": [2.0, 2.03, 2.1, 2.19, 2.2, 2.29, 2.63, 2.65]}, "guest_off_its_site_Å": 0.33, "largest_move_of_a_host_atom_Å": 0.91, "the_cell's_moment_μB": 0, "highest_filled_orbital": {"eV": 0.08, "percent_on_the_guest": 1}, "lowest_empty_orbital": {"eV": 3.27, "percent_on_the_guest": 0}}, "-1": {"nearest_atoms_Å": {"O": [2.06, 2.14, 2.15, 2.15, 2.27, 2.29, 2.42, 2.69]}, "guest_off_its_site_Å": 0.16, "largest_move_of_a_host_atom_Å": 0.28, "percent_of_the_trapped_carrier_on_the_guest": 1}, "-2": {"nearest_atoms_Å": {"O": [2.12, 2.12, 2.12, 2.12, 2.42, 2.43, 2.43, 2.43]}, "guest_off_its_site_Å": 0.0, "largest_move_of_a_host_atom_Å": 0.17, "the_cell's_moment_μB": 0, "highest_filled_orbital": {"eV": 0.13, "percent_on_the_guest": 0}, "lowest_empty_orbital": {"eV": 5.96, "percent_on_the_guest": 0}}}}, "HSE06": {"moments_and_shares": "Hirshfeld's and Voronoi's, in our DFT code", "nearest_atoms_of_the_replaced_atom_Å": {"O": [2.12, 2.12, 2.12, 2.12, 2.26, 2.26, 2.26, 2.26]}, "by_charge": {"+2": {"is_settled": false, "nearest_atoms_Å": {"O": [1.86, 1.95, 2.05, 2.07, 2.13, 2.59, 2.75, 2.82]}, "guest_off_its_site_Å": 0.56, "largest_move_of_a_host_atom_Å": 1.36, "the_cell's_moment_μB": 2, "moment_on_the_guest_μB": 0.01, "highest_filled_orbital": {"eV": 0.2, "percent_on_the_guest": 0}, "lowest_empty_orbital": {"eV": 1.8, "percent_on_the_guest": 1}}, "+1": {"is_settled": false, "nearest_atoms_Å": {"O": [1.87, 2.03, 2.16, 2.2, 2.21, 2.3, 2.31], "Si": [2.77]}, "guest_off_its_site_Å": 0.4, "largest_move_of_a_host_atom_Å": 1.37, "the_cell's_moment_μB": 1, "moment_on_the_guest_μB": 0.01, "highest_filled_orbital": {"eV": 0.21, "percent_on_the_guest": 2}, "lowest_empty_orbital": {"eV": 2.42, "percent_on_the_guest": 1}}, "0": {"is_settled": false, "nearest_atoms_Å": {"O": [2.0, 2.03, 2.08, 2.2, 2.22, 2.28, 2.63, 2.65]}, "guest_off_its_site_Å": 0.35, "largest_move_of_a_host_atom_Å": 0.95, "the_cell's_moment_μB": 0, "highest_filled_orbital": {"eV": 0.08, "percent_on_the_guest": 0}, "lowest_empty_orbital": {"eV": 5.67, "percent_on_the_guest": 0}}, "-2": {"is_settled": false, "nearest_atoms_Å": {"O": [2.12, 2.12, 2.12, 2.12, 2.41, 2.42, 2.42, 2.42]}, "guest_off_its_site_Å": 0.0, "largest_move_of_a_host_atom_Å": 0.16, "the_cell's_moment_μB": 0, "highest_filled_orbital": {"eV": 0.16, "percent_on_the_guest": 1}, "lowest_empty_orbital": {"eV": 7.24, "percent_on_the_guest": 0}}}}, "DD-RSH-CAM": {"moments_and_shares": "Hirshfeld's and Voronoi's, in our DFT code", "nearest_atoms_of_the_replaced_atom_Å": {"O": [2.13, 2.13, 2.13, 2.13, 2.26, 2.26, 2.26, 2.26]}, "by_charge": {"+2": {"is_settled": false, "nearest_atoms_Å": {"O": [1.85, 1.93, 2.07, 2.07, 2.11, 2.68, 2.8, 2.84]}, "guest_off_its_site_Å": 0.63, "largest_move_of_a_host_atom_Å": 1.41, "the_cell's_moment_μB": 2, "moment_on_the_guest_μB": 0.01, "highest_filled_orbital": {"eV": 0.24, "percent_on_the_guest": 0}, "lowest_empty_orbital": {"eV": 4.19, "percent_on_the_guest": 1}}, "+1": {"is_settled": false, "nearest_atoms_Å": {"O": [1.87, 2.05, 2.16, 2.19, 2.24, 2.3, 2.31], "Si": [2.77]}, "guest_off_its_site_Å": 0.42, "largest_move_of_a_host_atom_Å": 1.41, "the_cell's_moment_μB": 1, "moment_on_the_guest_μB": 0.0, "highest_filled_orbital": {"eV": 0.2, "percent_on_the_guest": 0}, "lowest_empty_orbital": {"eV": 4.77, "percent_on_the_guest": 1}}, "0": {"is_settled": false, "nearest_atoms_Å": {"O": [2.0, 2.04, 2.07, 2.22, 2.23, 2.28, 2.63, 2.67]}, "guest_off_its_site_Å": 0.35, "largest_move_of_a_host_atom_Å": 0.99, "the_cell's_moment_μB": 0, "highest_filled_orbital": {"eV": 0.08, "percent_on_the_guest": 0}, "lowest_empty_orbital": {"eV": 7.87, "percent_on_the_guest": 0}}, "-2": {"is_settled": false, "nearest_atoms_Å": {"O": [2.14, 2.14, 2.14, 2.15, 2.41, 2.41, 2.41, 2.42]}, "guest_off_its_site_Å": 0.0, "largest_move_of_a_host_atom_Å": 0.16, "the_cell's_moment_μB": 0, "highest_filled_orbital": {"eV": 0.16, "percent_on_the_guest": 1}, "lowest_empty_orbital": {"eV": 8.87, "percent_on_the_guest": 0}}}}}, "structure": {"host": {"relaxed_in": "r²SCAN", "relaxed_by": "our DFT code", "origin_choice": 2, "cell": {"a": 6.581, "c": 5.971}, "sites": [["Hf", "4a", 0, 0.75, 0.125], ["Si", "4b", 0, 0.25, 0.375], ["O", "16h", 0, 0.0654, 0.1948]], "starting_structure": "a measured one from the Crystallography Open Database"}, "defect_in_r²SCAN": {"supercell_vectors_Å": [[6.581, -6.581, 5.971], [6.581, 6.581, 5.971], [-6.581, -6.581, 5.971]], "the_16_nearest_atoms_from_the_guest_by_charge_Å": {"+1, not settled": [["O", 0.03, -1.86, 0.21], ["O", 0.08, 1.77, -0.93], ["O", -1.23, 0.33, 1.78], ["O", 1.28, 0.33, 1.78], ["O", -2.12, 0.31, -0.6], ["O", 2.17, 0.3, -0.61], ["O", 0.03, -0.89, -2.12], ["Si", 0.03, 0.3, 2.78], ["O", 0.0, 1.71, -2.32], ["Si", 0.03, 0.21, -3.23], ["Si", 0.03, -3.02, 1.31], ["Hf", 0.03, -2.91, -1.68], ["Hf", -3.21, 0.33, 1.26], ["Hf", 3.26, 0.33, 1.27], ["Si", -3.3, 0.31, -1.7], ["Si", 3.36, 0.31, -1.71]], "0": [["O", -1.9, 0.12, -0.61], ["O", 0.24, -2.01, 0.15], ["O", -1.04, 0.08, 1.82], ["O", 0.18, 2.18, 0.11], ["O", 1.75, 0.5, -1.24], ["O", 1.52, 0.07, 1.72], ["O", 0.81, 1.18, -2.21], ["O", 0.14, -1.29, -2.31], ["Si", 0.27, 0.08, 2.76], ["Hf", -3.03, 0.1, 1.27], ["Si", 0.3, -0.08, -3.29], ["Si", 0.23, -3.18, 1.25], ["Si", -3.08, 0.09, -1.71], ["Si", 0.21, 3.34, 1.24], ["Hf", 0.21, -3.21, -1.7], ["O", -3.07, -1.97, 0.85]], "-1": [["O", 0.01, -2.04, 0.24], ["O", -2.08, 0.07, -0.53], ["O", 2.08, 0.08, -0.54], ["O", 0.02, 2.15, 0.16], ["O", -1.27, 0.06, 1.88], ["O", 1.29, 0.06, 1.89], ["O", 0.02, -1.16, -2.12], ["O", -0.08, 1.38, -2.31], ["Si", 0.01, 0.06, 2.85], ["Si", 0.0, -0.02, -3.2], ["Si", 0.01, -3.21, 1.34], ["Hf", -3.24, 0.06, 1.32], ["Hf", 3.25, 0.07, 1.32], ["Si", 0.01, 3.3, 1.3], ["Hf", 0.01, -3.19, -1.61], ["Si", -3.26, 0.06, -1.62]], "-2": [["O", 0.0, 2.08, 0.38], ["O", 2.09, 0.0, -0.38], ["O", -2.09, 0.0, -0.38], ["O", 0.0, -2.09, 0.38], ["O", 0.0, 1.28, -2.05], ["O", 1.29, 0.0, 2.06], ["O", -1.29, 0.0, 2.06], ["O", 0.0, -1.29, -2.06], ["Si", 0.0, 0.0, 3.0], ["Si", 0.0, 0.0, -3.0], ["Hf", 0.0, 3.23, -1.47], ["Hf", 3.23, 0.0, 1.47], ["Hf", -3.23, 0.0, 1.47], ["Hf", 0.0, -3.24, -1.47], ["Si", 0.0, 3.26, 1.48], ["Si", 3.26, 0.0, -1.48]]}}}, "notes": {"on all the methods": ["Charges from +2 to −4 were calculated, in a supercell of 96 atoms whose images lie 11.1 Å apart. There, at one mean-value k-point, away from Γ, VASP relaxed 67 defect structures with PBEsol, and then, with r²SCAN, the best at each charge that the defect held. A relaxation stops, often at its first step in the second functional, once it is predicted to gain under 4 meV more in the first or 8 meV in the second (16 after its first step), and that gain is counted. One that runs out of steps may have up to 50 meV left. The size correction (after Kumagai and Oba) uses a static permittivity of 11.6. Of the structures in PBEsol, 28 began from random distortions, at charges of +1, 0 and −2, and 13 of these came to no usable end. Where PBEsol left other forms near the best there, the lowest few were relaxed in r²SCAN too. Last, three in PBEsol began from the best structure of a nearby charge. That stage found no clearly lower state that is counted.", "This Zn has no valence electron left to give once the defect's charge is −2, so at 0 the further holes are on the host's atoms.", "Only the nearest neighbours are listed, so longer bonds may be left out.", "Every value leaves out spin–orbit coupling, which in r²SCAN hardly changes the host's gap.", "The host was relaxed with its symmetry kept. On a coarser k-mesh that both codes took, VASP's gap with the supercell's PAW files differs from our DFT code's in HSE06 by −0.108 eV (−1.5%), and in DD-RSH-CAM by −0.195 eV (−2.2%). The conduction-band bottom is set by our DFT code's gap, so depths below it from VASP's cells would change by as much against VASP's own.", "DD-RSH-CAM's share of exact exchange comes from the electronic permittivity in r²SCAN, and wasn't made self-consistent. Fitted to the screening in the random-phase approximation on r²SCAN's bands, its inverse range is 1.49 Å⁻¹.", "The search can still miss a lower structure. In 91 settled defects of a random sample, twelve further random starting structures at each charge that they held lowered the least energy at some Fermi level by over 0.1 eV in 11, in r²SCAN's first supercell. The median of those falls was 0.4 eV (17% of the gap), and the largest 1.9 eV. Counting unstable charges too, 27 of 424 states fell by over 0.1 eV. This record's values include no such further random structures.", "To scale any error here, 0.1 eV is 1.4% of this crystal's gap in HSE06. The tests and other runs of ours that the methods' notes cite mostly used earlier builds of the programs."], "on r²SCAN": ["Aligned by the mean electrostatic potential, HSE06's valence-band top lies 0.82 eV below r²SCAN's, and its conduction-band bottom 0.48 eV above r²SCAN's, whose gap is 5.95 eV with the supercell's settings. Unless it is said below, a deep level stays put while those edges move, so its depth changes by that edge's shift.", "With r²SCAN, VASP also relaxed the states that are stable or nearly so in a larger supercell, of 252 atoms whose images lie 14.5 Å apart, and corrected them likewise. That changed their energies by +0.07 eV at +1, 0.00 eV at 0, +0.01 eV at −1 with the hole trapped and +0.04 eV at −2. The results include those changes, while the structures and the relaxation that follows a capture are the first cell's. Any other charge takes the change of the nearest one that was repeated without a trapped carrier. Counting from the valence-band top, the first cell alone gave (+1/0) at 0.50 eV; (0/−1) unsettled at 0.54 eV; (−1/−2) at 1.55 eV. Not all of that is settled.", "The level (0/−1) isn't settled, since if the localised hole comes out too deep, it comes out too near the valence band. The crossing (0/−2) doesn't depend on that, and lies 1.07 eV above the valence-band top. At the level (−1/−2) the hole is localised on a single O (one with 1 Hf and 1 Si neighbours). Its energy is taken from the orbital that it empties, in the distorted cell with that orbital filled, since r²SCAN would spread it out, and moves with the valence-band top from r²SCAN to HSE06.", "At a charge of −2, it has 8 O at 2.12 to 2.43 Å, where Hf had 8 O at 2.12 to 2.26 Å. At a charge of 0, it has 6 O at 2.00 to 2.29 Å, where Hf had 8 O at 2.12 to 2.26 Å (of which 2 O are now 2.64 Å away), and lies 0.3 Å off the site, and one O atom has moved 0.9 Å off its site, and two O have formed a bond of 1.51 Å. At a charge of +1, with one unpaired electron and 45% of the atoms' spin on one O, it has 7 O at 1.87 to 2.30 Å, where Hf had 8 O at 2.12 to 2.26 Å (of which 1 O is now 2.88 Å away), and lies 0.4 Å off the site, and one O atom has moved 1.3 Å off its site, and two O have formed a bond of 1.40 Å. At a charge of −1 the defect has the localised hole. 69% of its orbital is on one O, with 15% in all on two more O nearby. The first O's bond to Si, of 1.60 Å, lengthens by 0.06 Å, and its bond to Hf, of 2.03 Å, lengthens by 0.14 Å.", "At a charge of −1 the defect can capture an electron from the conduction-band bottom, which frees 5.66 eV. The atoms then move, by 2.6 amu^½ Å in mass-weighted distance, and give 1.22 eV to phonons, so the emission peaks at 4.44 eV. Of that relaxation, 0.38 eV is the correction for the cell's size, mostly for the ions' polarisation beyond it. The motion and its forces are only those within the cell. By the forces that set off that motion, the phonons' mean energy is 72 meV, and so the Huang–Rhys factor is 17. That makes the band 0.70 eV wide at half its height in the cold, and 0.74 eV at 300 K. The two states' parabolas cross 4.0 eV up, which is the classical barrier to capture without light. Any error in HSE06's gap passes into these energies. Stiff modes rule the phonons' mean energy, so the Huang–Rhys factor is a lower bound. The electron is taken from its band's edge, though by this method it first traps itself in this crystal, by 0.55 eV, which would lower the zero-phonon line by as much. In our tests of an earlier version of this method in GaN, emission peaks were 0.15 to 0.9 eV too low, or 4 to 26% of its gap.", "At a charge of +1, but for the move of the valence-band top to HSE06's, holes are bound hardly more deeply than in the perfect crystal, if at all, and may lie on the host. So that charge isn't counted. By this method a hole also traps itself in the perfect crystal, by 0.36 eV, so no more than the rest of its depth binds it to the defect. Whether a charge more positive than 0 is stable isn't known, since that turns on an energy that this method can't give.", "These numbers aren't settled, and are only for information. With the Fermi level at the valence-band top, the formation energy came out at 5.09 eV at a charge of +1. Counted from the valence-band top, the runs put the level (+1/0) at 0.42 eV and the level (0/−1) at 0.55 eV.", "O₂ is taken as no richer than at 1000 K and 1 bar, and all else is at 0 K. With the Fermi level less than 3.42 eV below the conduction-band bottom its energy is below zero, so it would form until it had pushed the Fermi level back.", "The charge −1 may not be stable, since its hole moves with a band edge that may lie far beyond HSE06's. HSE06 often makes so wide a gap too narrow, by a few tenths of an eV or, in the widest, by over 2 eV, so levels may lie further from one edge or both than is given, and one just inside the true gap may be missed. The edges' error also passes into the formation energies of charged states, and of those with a shallow or localised carrier.", "The chemical potentials rest on energies at 0 K in r²SCAN, by our DFT code, of the elements, the host and any competing phases, each relaxed within its symmetry and searched for lower magnetic states in small cells. Those phases were picked from lists of known and predicted crystals by earlier calculations and learned potentials' estimates, so one may have been missed. Unmeasured cells that seem to be only the host with a little of the guest weren't counted.", "Between the charges +1 and 0 this Zn's Bader charge changes by only 0.01 e, so the carriers that make that difference probably lie mostly on the host's atoms.", "Between the charges 0 and −2 this Zn's Bader charge changes by only 0.01 e, so the carriers that make that difference probably lie mostly on the host's atoms."], "on HSE06": ["Our DFT code then relaxed the perfect cell and seven of the defect's structures in HSE06, on the same lattice. The perfect cell's atoms moved by up to 0.01 Å, which gained 0.07 eV, and the defect's structures were given the same moves beforehand. The valence-band top and the gap of 7.24 eV are HSE06's by our DFT code for the crystal's own cell, whose atoms were relaxed likewise, but on a k-mesh and with its symmetry kept. That hardly changed the gap.", "The study in r²SCAN has these doubts. At a charge of +1, but for the move of the valence-band top to HSE06's, holes are bound hardly more deeply than in the perfect crystal, if at all, and may lie on the host. So that charge isn't counted. By this method a hole also traps itself in the perfect crystal, by 0.36 eV, so no more than the rest of its depth binds it to the defect. Whether a charge more positive than 0 is stable isn't known, since that turns on an energy that this method can't give. The hybrid started only from its structures and what those became in the other hybrid, so a level beside a charge of +1 isn't settled here either.", "At each structure's end our DFT code searched for a lower electronic state, with the net spin free. The atoms were held in that search, so it can miss a state that is lower only once they have moved. For the states that count it found none more than 0.03 eV lower.", "At a charge of +2 the defect was also relaxed from the structure and spin that it has in DD-RSH-CAM, which gave the state that counts, whose gain on relaxing is from there.", "With r²SCAN, VASP also relaxed the states that are stable or nearly so in a larger supercell, of 252 atoms whose images lie 14.5 Å apart, and corrected them likewise. That changed their energies by +0.07 eV at +1, 0.00 eV at 0, +0.01 eV at −1 and +0.04 eV at −2. HSE06 wasn't run in that cell, and its energies at those charges are given the same changes. Any other charge takes the change of the nearest one that was repeated without a trapped carrier. Where its own hole is spread and not trapped, that state takes the change of the one without it.", "As the Fermi level rises through the gap, the defect's charge seems to go from +2 to +1, then 0, then −2. (+2/+1) isn't settled, and came out 0.34 eV above the valence-band top and 6.91 eV below the conduction-band bottom. (+1/0) isn't settled, and came out 0.43 eV above the valence-band top and 6.82 eV below the conduction-band bottom. (0/−2) lies 1.23 eV above the valence-band top and 6.01 eV below the conduction-band bottom. It takes more than one electron at once (negative U), and there the charge −1 lies 0.14 eV higher.", "Counting from the valence-band top, the study from r²SCAN's energies, in the same gap, has (+1/0) at 0.42 eV; (0/−1) unsettled at 0.55 eV; (−1/−2) at 1.58 eV. That study's energy at a charge of −1 isn't plain r²SCAN's, whose self-interaction tends to spread a carrier. The trapped hole's energy is taken from its orbital, as calculated in the same structure without that carrier. Not all of that study's levels are settled.", "At a charge of −2, it has 8 O at 2.12 to 2.42 Å, where Hf had 8 O at 2.12 to 2.26 Å. At a charge of 0, it has 6 O at 2.00 to 2.28 Å, where Hf had 8 O at 2.12 to 2.26 Å (of which 2 O are now 2.64 Å away), and lies 0.3 Å off the site, and one O atom has moved 0.9 Å off its site, and two O have formed a bond of 1.45 Å. At a charge of +1, with one unpaired electron and 88% of the atoms' spin on two O, it has 7 O at 1.87 to 2.31 Å, where Hf had 8 O at 2.12 to 2.26 Å (of which 1 O is now 2.89 Å away), and lies 0.4 Å off the site, and one O atom has moved 1.4 Å off its site, and two O have formed a bond of 1.31 Å. At a charge of +2, with two unpaired electrons and 77% of the atoms' spin on three O, it has 5 O at 1.86 to 2.13 Å, where Hf had 8 O at 2.12 to 2.26 Å (of which 3 O are now 2.59 to 2.82 Å away), and lies 0.6 Å off the site, and one O atom has moved 1.4 Å off its site, and two O have formed a bond of 1.30 Å.", "The defect's own relaxation in HSE06 gained 0.08 eV at +2, 0.23 eV at +1, 0.06 eV at 0, 0.02 eV at −1 and 0.01 eV at −2. With self-interaction taken out, the study in r²SCAN traps a hole 1.58 eV from the valence-band top, at a charge of −1. Methods can differ by half an eV or more on such a carrier, even on one structure.", "The following capture's numbers are only for information, and aren't settled, since one of its two states isn't counted as stable. At a charge of 0 the defect can capture an electron from the conduction-band bottom, which frees 5.87 eV. The atoms then move, by 6.6 amu^½ Å in mass-weighted distance, and give 4.81 eV to phonons, so the emission peaks at 1.06 eV. Of that relaxation, 0.34 eV is the correction for the cell's size, mostly for the ions' polarisation beyond it. The motion and its forces are only those within the cell. By the forces that set off that motion, the phonons' mean energy is 87 meV, and so the Huang–Rhys factor is 55. That makes the band 1.52 eV wide at half its height in the cold, and 1.57 eV at 300 K. The two states' parabolas cross 0.06 eV up, which is the classical barrier to capture without light. Any error in HSE06's gap passes into these energies. This capture is at the level (0/−1), 1.38 eV above the valence-band top and 5.87 eV below the conduction-band bottom. That isn't among the levels above, since the state at a charge of −1 misses being stable by 0.14 eV where it comes nearest. In that state, with one unpaired electron and 67% of the atoms' spin on one O, it has 7 O at 2.06 to 2.43 Å, where Hf had 8 O at 2.12 to 2.26 Å (of which 1 O is now 2.69 Å away).", "HSE06 often makes so wide a gap too narrow, by a few tenths of an eV or, in the widest, by over 2 eV, so levels may lie further from one edge or both than is given, and one just inside the true gap may be missed.", "The search can miss holes that are trapped on separate anions, and the hybrid was given a further start for them only where its notes say so, on one choice of atoms. So a state with several holes may lie lower than any here, by some tenths of an eV or more, which would move or add levels on the valence band's side."], "on DD-RSH-CAM": ["Our DFT code then relaxed the perfect cell and six of the defect's structures in DD-RSH-CAM, on the same lattice. The perfect cell's atoms moved by up to 0.01 Å, which gained 0.30 eV, and the defect's structures were given the same moves beforehand. The valence-band top and the gap of 8.89 eV are DD-RSH-CAM's by our DFT code for the crystal's own cell, whose atoms were relaxed likewise, but on a k-mesh and with its symmetry kept. That narrowed the gap by 0.03 eV. DD-RSH-CAM's share of exact exchange falls from 100% at short range to 27% at long range, which is the inverse of the crystal's electronic permittivity, and is half way between at 0.3 Å. Where a band edge is made of d levels whose shell isn't full, DD-RSH-CAM's gap can be far too wide: by 1 to 3 eV in the monoxides from MnO to NiO (Liu et al., 2020, J. Phys.: Condens. Matter 32, 015502). In our tests it is 0.7 eV too wide in TiO₂, whose shell is empty, and in LiCoO₂, whose cobalt has no moment, it is 6.5 eV where HSE06 gives 4.2.", "The study in r²SCAN has these doubts. At a charge of +1, but for the move of the valence-band top to HSE06's, holes are bound hardly more deeply than in the perfect crystal, if at all, and may lie on the host. So that charge isn't counted. By this method a hole also traps itself in the perfect crystal, by 0.36 eV, so no more than the rest of its depth binds it to the defect. Whether a charge more positive than 0 is stable isn't known, since that turns on an energy that this method can't give. The hybrid started only from its structures, so a level beside a charge of +1 isn't settled here either.", "At each structure's end our DFT code searched for a lower electronic state, with the net spin free. The atoms were held in that search, so it can miss a state that is lower only once they have moved. For the states that count it found none more than 0.03 eV lower.", "With r²SCAN, VASP also relaxed the states that are stable or nearly so in a larger supercell, of 252 atoms whose images lie 14.5 Å apart, and corrected them likewise. That changed their energies by +0.07 eV at +1, 0.00 eV at 0, +0.01 eV at −1 and +0.04 eV at −2. DD-RSH-CAM wasn't run in that cell, and its energies at those charges are given the same changes. Any other charge takes the change of the nearest one that was repeated without a trapped carrier. Where its own hole is spread and not trapped, that state takes the change of the one without it.", "As the Fermi level rises through the gap, the defect's charge seems to go from +2 to +1, then 0, then −2. (+2/+1) isn't settled, and came out 1.52 eV above the valence-band top and 7.37 eV below the conduction-band bottom. (+1/0) isn't settled, and came out 1.66 eV above the valence-band top and 7.23 eV below the conduction-band bottom. (0/−2) lies 2.32 eV above the valence-band top and 6.58 eV below the conduction-band bottom. It takes more than one electron at once, but there the charge −1 lies 0.02 eV higher, so near that a negative U isn't shown.", "Counting from the valence-band top, the study from r²SCAN's energies, in HSE06's gap of 7.2 eV, has (+1/0) at 0.42 eV; (0/−1) unsettled at 0.55 eV; (−1/−2) at 1.58 eV. That puts (+1/0) 6.82 eV and (−1/−2) 5.66 eV below HSE06's conduction-band bottom. That study's energy at a charge of −1 isn't plain r²SCAN's, whose self-interaction tends to spread a carrier. The trapped hole's energy is taken from its orbital, as calculated in the same structure without that carrier. Not all of that study's levels are settled.", "At a charge of −2, it has 8 O at 2.14 to 2.42 Å, where Hf had 8 O at 2.13 to 2.26 Å. At a charge of 0, it has 6 O at 2.00 to 2.28 Å, where Hf had 8 O at 2.13 to 2.26 Å (of which 2 O are now 2.63 to 2.67 Å away), and lies 0.4 Å off the site, and one O atom has moved 1.0 Å off its site, and two O have formed a bond of 1.42 Å. At a charge of +1, with one unpaired electron and 93% of the atoms' spin on two O, it has 7 O at 1.87 to 2.31 Å, where Hf had 8 O at 2.13 to 2.26 Å (of which 1 O is now 2.91 Å away), and lies 0.4 Å off the site, and one O atom has moved 1.4 Å off its site, and two O have formed a bond of 1.29 Å. At a charge of +2, with two unpaired electrons and 72% of the atoms' spin on two O, it has 5 O at 1.85 to 2.11 Å, where Hf had 8 O at 2.13 to 2.26 Å (of which 3 O are now 2.68 to 2.84 Å away), and lies 0.6 Å off the site, and one O atom has moved 1.4 Å off its site, and two O have formed a bond of 1.29 Å.", "The defect's own relaxation in DD-RSH-CAM gained 1.61 eV at +2, 0.41 eV at +1, 0.12 eV at 0, 0.05 eV at −1 and 0.01 eV at −2. With self-interaction taken out, the study in r²SCAN traps a hole 1.58 eV from the valence-band top, at a charge of −1. Methods can differ by half an eV or more on such a carrier, even on one structure.", "The following capture's numbers are only for information, and aren't settled, since one of its two states isn't counted as stable. At a charge of 0 the defect can capture an electron from the conduction-band bottom, which frees 6.55 eV. The atoms then move, by 7.0 amu^½ Å in mass-weighted distance, and give 5.41 eV to phonons, so the emission peaks at 1.14 eV. Of that relaxation, 0.36 eV is the correction for the cell's size, mostly for the ions' polarisation beyond it. The motion and its forces are only those within the cell. By the forces that set off that motion, the phonons' mean energy is 84 meV, and so the Huang–Rhys factor is 65. That makes the band 1.59 eV wide at half its height in the cold, and 1.65 eV at 300 K. The two states' parabolas cross 0.06 eV up, which is the classical barrier to capture without light. Any error in DD-RSH-CAM's gap passes into these energies. This capture is at the level (0/−1), 2.34 eV above the valence-band top and 6.55 eV below the conduction-band bottom. That isn't among the levels above, since the state at a charge of −1 misses being stable by 0.02 eV where it comes nearest. In that state, with one unpaired electron and 81% of the atoms' spin on one O, it has 7 O at 2.06 to 2.43 Å, where Hf had 8 O at 2.13 to 2.26 Å (of which 1 O is now 2.73 Å away).", "The search can miss holes that are trapped on separate anions, and the hybrid was given a further start for them only where its notes say so, on one choice of atoms. So a state with several holes may lie lower than any here, by some tenths of an eV or more, which would move or add levels on the valence band's side."]}, "run_times": ["HSE06 single point, with a search for lower states, in our DFT code, 2 runs (96 atoms): 807 to 1,810 s each on 8 vCPUs (Intel Xeon).", "HSE06 relaxation, with a search for lower states, in our DFT code, 9 runs (96 atoms): 587 to 6,427 s each on 8 vCPUs (AMD EPYC, Intel Xeon).", "HSE06 band edges of the host in our DFT code (12 atoms): 18 s on 16 vCPUs (AMD EPYC).", "HSE06 relaxation of the host's own cell in our DFT code (12 atoms): 39 s on 8 vCPUs (AMD EPYC).", "HSE06 band edges of the host in our DFT code (12 atoms): 88 s on 8 vCPUs (Intel Xeon).", "DD-RSH-CAM single point, with a search for lower states, in our DFT code, 2 runs (96 atoms): 1,610 to 2,568 s each on 8 vCPUs (AMD EPYC, Intel Xeon).", "DD-RSH-CAM relaxation, with a search for lower states, in our DFT code, 9 runs (96 atoms): 1,277 to 22,503 s each on 8 vCPUs (Intel Xeon).", "DD-RSH-CAM band edges of the host in our DFT code (12 atoms): 33 s on 16 vCPUs (AMD EPYC).", "DD-RSH-CAM relaxation of the host's own cell in our DFT code (12 atoms): 637 s on 8 vCPUs (Intel Xeon).", "DD-RSH-CAM band edges of the host in our DFT code (12 atoms): 148 s on 8 vCPUs (Intel Xeon).", "HSE06 single point of a reference in our DFT code, 2 runs (2 atoms): 28 to 61 s each on 8 vCPUs (AMD EPYC).", "r²SCAN single point, with a search for lower states, in our DFT code, 5 runs (96 atoms): 97 to 290 s each on 8 vCPUs (Intel Xeon).", "r²SCAN single point of a reference in our DFT code, 2 runs (2 atoms): 6 to 7 s each on 8 vCPUs (AMD EPYC).", "G₀W₀ of the host in our DFT code (12 atoms): 10 s on 16 vCPUs (AMD EPYC).", "G₀W₀ of a doped supercell in our DFT code (96 atoms): 276 s on 16 vCPUs (Intel Xeon)."]}